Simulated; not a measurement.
{"series": "dissociative adsorption, as the site changes (reaction: PH₃(g) → PH₂* + H*; crystal: Si; face: (001)-2×1; cover of the other sites: none; site's atoms: Si and Ge)", "what_changes": "the site", "about": "These values are gathered from the members' own records, and the series may have further members that aren't given here. A pair of members is compared in the methods that have both. The methods disagree on it if two put it in opposite orders, each by more than any stated margin, and it's otherwise too close to tell if one is within that margin. Signs are counted likewise. A percentage is null where the mean size is within the margin. Agreement between methods doesn't show that they're right.", "quantities": [{"quantity": "the barrier from the lowest earlier minimum on the surface to the saddle, in eV", "methods_and_checks": ["Plane-wave PAW DFT on slabs in the DFT code, with no zero-point terms. A learned potential proposed the structures, r²SCAN+rVV10 converged them, and any other method is a single point on those. This sort of step missed our check against measurements. Against 3 measured activation energies of hydrides' and HCl's sticking on Si(001) and Ge(001), with zero-point terms added and the lowest of our mechanisms for each, r²SCAN+rVV10 was off by 0.33 eV on average (98% of their mean size), and too low in each. On the same structures the error was 0.26 eV (77%) in HSE06-D3(BJ), 0.21 eV (62%) in rev-vdW-DF2, 0.19 eV (57%) in RPBE. An apparent activation energy of sticking is only a rough measure of the saddle's energy from the gas. RPBE has no dispersion term, so can put a state that dispersion binds, as it does a large adsorbed molecule, far too high. The methods' agreement is therefore also counted without it."], "members": [{"member": "at neighbouring atoms of two dimers in one row (bare Si and bare Ge)", "note": "Its own record lists a doubt.", "r²SCAN+rVV10": 0.58, "HSE06-D3(BJ)": 0.71, "rev-vdW-DF2": 0.6, "RPBE": 0.62}, {"member": "at the two atoms of one dimer (bare Si and bare Ge)", "r²SCAN+rVV10": 0.87, "HSE06-D3(BJ)": 1.0, "rev-vdW-DF2": 0.89, "RPBE": 0.87}], "agreement": {"margin": 0.03, "all methods but RPBE": {"on_each_member's_sign": {"agree": 2, "disagree": 0}, "on_each_pair's_order": {"agree": 1, "disagree": 0}}, "all methods": {"on_each_member's_sign": {"agree": 2, "disagree": 0}, "on_each_pair's_order": {"agree": 1, "disagree": 0}}, "HSE06-D3(BJ) against r²SCAN+rVV10": {"on_each_member's_sign": {"agree": 2, "disagree": 0}, "on_each_pair's_order": {"agree": 1, "disagree": 0}, "mean_difference": 0.13, "mean_absolute_difference_as_percent_of_the_mean_size": 17.9, "mean_absolute_difference_in_changes_between_members_as_percent_of_their_mean_size": 0.0}, "rev-vdW-DF2 against r²SCAN+rVV10": {"on_each_member's_sign": {"agree": 2, "disagree": 0}, "on_each_pair's_order": {"agree": 1, "disagree": 0}, "mean_difference": 0.02, "mean_absolute_difference_as_percent_of_the_mean_size": 2.8, "mean_absolute_difference_in_changes_between_members_as_percent_of_their_mean_size": 0.0}, "RPBE against r²SCAN+rVV10": {"on_each_member's_sign": {"agree": 2, "disagree": 0}, "on_each_pair's_order": {"agree": 1, "disagree": 0}, "mean_difference": 0.02, "mean_absolute_difference_as_percent_of_the_mean_size": 2.8, "mean_absolute_difference_in_changes_between_members_as_percent_of_their_mean_size": 13.8}}}, {"quantity": "the largest rise on the whole way from the reactants to the products, any desorption included, in eV", "methods_and_checks": ["Plane-wave PAW DFT on slabs in the DFT code, with no zero-point terms. A learned potential proposed the structures, r²SCAN+rVV10 converged them, and any other method is a single point on those. This sort of step missed our check against measurements. Against 3 measured activation energies of hydrides' and HCl's sticking on Si(001) and Ge(001), with zero-point terms added and the lowest of our mechanisms for each, r²SCAN+rVV10 was off by 0.33 eV on average (98% of their mean size), and too low in each. On the same structures the error was 0.26 eV (77%) in HSE06-D3(BJ), 0.21 eV (62%) in rev-vdW-DF2, 0.19 eV (57%) in RPBE. An apparent activation energy of sticking is only a rough measure of the saddle's energy from the gas. RPBE has no dispersion term, so can put a state that dispersion binds, as it does a large adsorbed molecule, far too high. The methods' agreement is therefore also counted without it."], "members": [{"member": "at neighbouring atoms of two dimers in one row (bare Si and bare Ge)", "note": "Its own record lists a doubt.", "r²SCAN+rVV10": 0.58, "HSE06-D3(BJ)": 0.71, "rev-vdW-DF2": 0.6, "RPBE": 0.62}, {"member": "at the two atoms of one dimer (bare Si and bare Ge)", "r²SCAN+rVV10": 0.87, "HSE06-D3(BJ)": 1.0, "rev-vdW-DF2": 0.89, "RPBE": 0.87}], "agreement": {"margin": 0.03, "all methods but RPBE": {"on_each_member's_sign": {"agree": 2, "disagree": 0}, "on_each_pair's_order": {"agree": 1, "disagree": 0}}, "all methods": {"on_each_member's_sign": {"agree": 2, "disagree": 0}, "on_each_pair's_order": {"agree": 1, "disagree": 0}}, "HSE06-D3(BJ) against r²SCAN+rVV10": {"on_each_member's_sign": {"agree": 2, "disagree": 0}, "on_each_pair's_order": {"agree": 1, "disagree": 0}, "mean_difference": 0.13, "mean_absolute_difference_as_percent_of_the_mean_size": 17.9, "mean_absolute_difference_in_changes_between_members_as_percent_of_their_mean_size": 0.0}, "rev-vdW-DF2 against r²SCAN+rVV10": {"on_each_member's_sign": {"agree": 2, "disagree": 0}, "on_each_pair's_order": {"agree": 1, "disagree": 0}, "mean_difference": 0.02, "mean_absolute_difference_as_percent_of_the_mean_size": 2.8, "mean_absolute_difference_in_changes_between_members_as_percent_of_their_mean_size": 0.0}, "RPBE against r²SCAN+rVV10": {"on_each_member's_sign": {"agree": 2, "disagree": 0}, "on_each_pair's_order": {"agree": 1, "disagree": 0}, "mean_difference": 0.02, "mean_absolute_difference_as_percent_of_the_mean_size": 2.8, "mean_absolute_difference_in_changes_between_members_as_percent_of_their_mean_size": 13.8}}}, {"quantity": "the saddle's energy from the gas, in eV", "methods_and_checks": ["Plane-wave PAW DFT on slabs in the DFT code, with no zero-point terms. A learned potential proposed the structures, r²SCAN+rVV10 converged them, and any other method is a single point on those. This sort of step missed our check against measurements. Against 3 measured activation energies of hydrides' and HCl's sticking on Si(001) and Ge(001), with zero-point terms added and the lowest of our mechanisms for each, r²SCAN+rVV10 was off by 0.33 eV on average (98% of their mean size), and too low in each. On the same structures the error was 0.26 eV (77%) in HSE06-D3(BJ), 0.21 eV (62%) in rev-vdW-DF2, 0.19 eV (57%) in RPBE. An apparent activation energy of sticking is only a rough measure of the saddle's energy from the gas. RPBE has no dispersion term, so can put a state that dispersion binds, as it does a large adsorbed molecule, far too high. The methods' agreement is therefore also counted without it."], "members": [{"member": "at neighbouring atoms of two dimers in one row (bare Si and bare Ge)", "note": "Its own record lists a doubt.", "r²SCAN+rVV10": -0.69, "HSE06-D3(BJ)": -0.69, "rev-vdW-DF2": -0.51, "RPBE": -0.05}, {"member": "at the two atoms of one dimer (bare Si and bare Ge)", "r²SCAN+rVV10": -0.49, "HSE06-D3(BJ)": -0.48, "rev-vdW-DF2": -0.31, "RPBE": 0.12}], "agreement": {"margin": 0.03, "all methods but RPBE": {"on_each_member's_sign": {"agree": 2, "disagree": 0}, "on_each_pair's_order": {"agree": 1, "disagree": 0}}, "all methods": {"on_each_member's_sign": {"agree": 1, "disagree": 1}, "on_each_pair's_order": {"agree": 1, "disagree": 0}}, "HSE06-D3(BJ) against r²SCAN+rVV10": {"on_each_member's_sign": {"agree": 2, "disagree": 0}, "on_each_pair's_order": {"agree": 1, "disagree": 0}, "mean_difference": 0.005, "mean_absolute_difference_as_percent_of_the_mean_size": 0.8, "mean_absolute_difference_in_changes_between_members_as_percent_of_their_mean_size": 5.0}, "rev-vdW-DF2 against r²SCAN+rVV10": {"on_each_member's_sign": {"agree": 2, "disagree": 0}, "on_each_pair's_order": {"agree": 1, "disagree": 0}, "mean_difference": 0.18, "mean_absolute_difference_as_percent_of_the_mean_size": 30.5, "mean_absolute_difference_in_changes_between_members_as_percent_of_their_mean_size": 0.0}, "RPBE against r²SCAN+rVV10": {"on_each_member's_sign": {"agree": 1, "disagree": 1}, "on_each_pair's_order": {"agree": 1, "disagree": 0}, "mean_difference": 0.625, "mean_absolute_difference_as_percent_of_the_mean_size": 105.9, "mean_absolute_difference_in_changes_between_members_as_percent_of_their_mean_size": 15.0}}}, {"quantity": "the adsorption energy, in eV", "methods_and_checks": ["Plane-wave PAW DFT on slabs in the DFT code, with no zero-point terms. A learned potential proposed the structures, r²SCAN+rVV10 converged them, and any other method is a single point on those. This sort of step missed our check against measurements. Against 3 measured activation energies of hydrides' and HCl's sticking on Si(001) and Ge(001), with zero-point terms added and the lowest of our mechanisms for each, r²SCAN+rVV10 was off by 0.33 eV on average (98% of their mean size), and too low in each. On the same structures the error was 0.26 eV (77%) in HSE06-D3(BJ), 0.21 eV (62%) in rev-vdW-DF2, 0.19 eV (57%) in RPBE. An apparent activation energy of sticking is only a rough measure of the saddle's energy from the gas. RPBE has no dispersion term, so can put a state that dispersion binds, as it does a large adsorbed molecule, far too high. The methods' agreement is therefore also counted without it."], "members": [{"member": "at neighbouring atoms of two dimers in one row (bare Si and bare Ge)", "note": "Its own record lists a doubt.", "r²SCAN+rVV10": -1.27, "HSE06-D3(BJ)": -1.4, "rev-vdW-DF2": -1.1, "RPBE": -0.67}, {"member": "at the two atoms of one dimer (bare Si and bare Ge)", "r²SCAN+rVV10": -1.36, "HSE06-D3(BJ)": -1.48, "rev-vdW-DF2": -1.19, "RPBE": -0.75}], "agreement": {"margin": 0.03, "all methods but RPBE": {"on_each_member's_sign": {"agree": 2, "disagree": 0}, "on_each_pair's_order": {"agree": 1, "disagree": 0}}, "all methods": {"on_each_member's_sign": {"agree": 2, "disagree": 0}, "on_each_pair's_order": {"agree": 1, "disagree": 0}}, "HSE06-D3(BJ) against r²SCAN+rVV10": {"on_each_member's_sign": {"agree": 2, "disagree": 0}, "on_each_pair's_order": {"agree": 1, "disagree": 0}, "mean_difference": -0.125, "mean_absolute_difference_as_percent_of_the_mean_size": 9.5, "mean_absolute_difference_in_changes_between_members_as_percent_of_their_mean_size": 11.1}, "rev-vdW-DF2 against r²SCAN+rVV10": {"on_each_member's_sign": {"agree": 2, "disagree": 0}, "on_each_pair's_order": {"agree": 1, "disagree": 0}, "mean_difference": 0.17, "mean_absolute_difference_as_percent_of_the_mean_size": 12.9, "mean_absolute_difference_in_changes_between_members_as_percent_of_their_mean_size": 0.0}, "RPBE against r²SCAN+rVV10": {"on_each_member's_sign": {"agree": 2, "disagree": 0}, "on_each_pair's_order": {"agree": 1, "disagree": 0}, "mean_difference": 0.605, "mean_absolute_difference_as_percent_of_the_mean_size": 46.0, "mean_absolute_difference_in_changes_between_members_as_percent_of_their_mean_size": 11.1}}}, {"quantity": "the reaction energy, in eV", "methods_and_checks": ["Plane-wave PAW DFT on slabs in the DFT code, with no zero-point terms. A learned potential proposed the structures, r²SCAN+rVV10 converged them, and any other method is a single point on those. This sort of step missed our check against measurements. Against 3 measured activation energies of hydrides' and HCl's sticking on Si(001) and Ge(001), with zero-point terms added and the lowest of our mechanisms for each, r²SCAN+rVV10 was off by 0.33 eV on average (98% of their mean size), and too low in each. On the same structures the error was 0.26 eV (77%) in HSE06-D3(BJ), 0.21 eV (62%) in rev-vdW-DF2, 0.19 eV (57%) in RPBE. An apparent activation energy of sticking is only a rough measure of the saddle's energy from the gas. RPBE has no dispersion term, so can put a state that dispersion binds, as it does a large adsorbed molecule, far too high. The methods' agreement is therefore also counted without it."], "members": [{"member": "at neighbouring atoms of two dimers in one row (bare Si and bare Ge)", "note": "Its own record lists a doubt.", "r²SCAN+rVV10": -1.81, "HSE06-D3(BJ)": -1.81, "rev-vdW-DF2": -1.33, "RPBE": -0.94}, {"member": "at the two atoms of one dimer (bare Si and bare Ge)", "r²SCAN+rVV10": -1.95, "HSE06-D3(BJ)": -2.0, "rev-vdW-DF2": -1.65, "RPBE": -1.24}], "agreement": {"margin": 0.03, "all methods but RPBE": {"on_each_member's_sign": {"agree": 2, "disagree": 0}, "on_each_pair's_order": {"agree": 1, "disagree": 0}}, "all methods": {"on_each_member's_sign": {"agree": 2, "disagree": 0}, "on_each_pair's_order": {"agree": 1, "disagree": 0}}, "HSE06-D3(BJ) against r²SCAN+rVV10": {"on_each_member's_sign": {"agree": 2, "disagree": 0}, "on_each_pair's_order": {"agree": 1, "disagree": 0}, "mean_difference": -0.025, "mean_absolute_difference_as_percent_of_the_mean_size": 1.3, "mean_absolute_difference_in_changes_between_members_as_percent_of_their_mean_size": 35.7}, "rev-vdW-DF2 against r²SCAN+rVV10": {"on_each_member's_sign": {"agree": 2, "disagree": 0}, "on_each_pair's_order": {"agree": 1, "disagree": 0}, "mean_difference": 0.39, "mean_absolute_difference_as_percent_of_the_mean_size": 20.7, "mean_absolute_difference_in_changes_between_members_as_percent_of_their_mean_size": 128.6}, "RPBE against r²SCAN+rVV10": {"on_each_member's_sign": {"agree": 2, "disagree": 0}, "on_each_pair's_order": {"agree": 1, "disagree": 0}, "mean_difference": 0.79, "mean_absolute_difference_as_percent_of_the_mean_size": 42.0, "mean_absolute_difference_in_changes_between_members_as_percent_of_their_mean_size": 114.3}}}]}